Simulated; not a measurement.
{"material": "amorphous B₈₀Si₁₁N₉ at 1.850 g/cm³", "nominal_atomic_percent": {"B": 80.0, "N": 9.0, "Si": 11.0}, "how_its_cells_were_made": "Learned potentials (NEPs) cooled 6 melts of about 100 atoms (starting temperature 2500 to 3100 K) at 5.5 to 6.7 K/ps, at the stated density. Of several coolings of each, the amorphous one of lowest energy was annealed by the learned potential PET-MAD. The amorphous ones were 5 from NEP89 and 1 from the NEP fitted to PBEsol. VASP, in r²SCAN+rVV10 without spin, then relaxed each glass's atoms at 0 K. Springs hindered gas molecules from forming while it was hot. The density is an input. So fast a quench leaves far more dangling bonds than a real film has, and the composition may really crystallise or unmix.", "cells": 5, "density": {"method": "It's an input.", "g_per_cm3": 1.85}, "pressure": {"method": "The static pressure at that density, in r²SCAN+rVV10 by our DFT code.", "known_error": "It was within 1.5 GPa of VASP's in 19 films. It depends on the quench, and isn't a prediction of a deposited film's stress.", "gpa": -4.6}, "thermal_conductivity": {"method": "Calculated by the harmonic theory of Allen and Feldman, in r²SCAN+rVV10 without spin, by our plane-wave PAW DFT code. That relaxed each cell's atoms again at its volume, to 0.003 eV/Å, and found its force constants by perturbation theory, at 500 eV and the k-point (¼, ¼, ¼). They were interpolated to 4×4×4 wavevectors, with the long-ranged forces of the Born charges. Those forces are left out in cells 1, 3, 4 and 5, and the levels there are smeared by 0.05 eV. A mode's diffusivity sums its couplings to the others by the heat flux, and we gave that sum's delta function a Gaussian's standard deviation of 1.8 to 1.9 meV, which is four spacings of the lower half of the modes. The modes have Bose–Einstein statistics, and the structure is frozen at every temperature. Anharmonicity, the long free paths of sound waves, any electrons' heat and a film's interfaces are left out.", "known_error": "It failed its check, and can read far too low. For 17 films of silicon nitride, silicon and carbon at room temperature, it gave a median 0.7 of the measured value, and 0.4 to 1.0 for eight in ten. It told them apart no better than one constant does. Hydrogenated silicon came out at a third of the measured value, and a bulk diamond-like carbon at under a tenth. Three carbon films read 0.8 to 1.5 at room temperature, and 0.4 to 0.9 at 100 K.", "numerical_tests": "In tests on ten networks' cells, more k-points moved the value at 300 K by 1% or less, and the Born charges' forces by up to 3%. Twice the atoms raised silicon's by 11%. VASP's force constants, with our own sum, agreed within about 1% in one cell.", "cautions": ["Some of these results are doubtful; see the notes after them."], "at_300_k_w_per_m_k": 0.95, "its_standard_error_over_the_cells": 0.009, "by_cell_at_300_k_w_per_m_k": {"1": 0.918, "2": 0.95, "3": 0.954, "4": 0.963, "5": 0.967}, "thermal_diffusivity_at_300_k_mm2_per_s": 0.487, "by_temperature_w_per_m_k": {"100 K": 0.359, "150 K": 0.568, "200 K": 0.734, "250 K": 0.858, "300 K": 0.95, "400 K": 1.07, "500 K": 1.14, "600 K": 1.19}, "notes_on_the_results": {"cautions": ["In every cell, halving or doubling the Gaussian changes the value at 100 K by 14 to 19%.", "Cell 1: Its response to a field was very uneven, or off by over 10% by the program's estimate, so it was run again without the field."]}}, "minimum_thermal_conductivity": {"method": "Cahill and Pohl's formula, for comparison, with the speeds of sound from Voigt's averages of VASP's r²SCAN+rVV10 elastic constants. For those a learned potential proposed how the ions follow a strain.", "known_error": "For 17 films, the value at 300 K was a median 0.75 of the measured one, and 0.55 to 1.5 for eight in ten. It told them apart no better than one constant does.", "longitudinal_and_transverse_speeds_km_per_s": [9.58, 5.88], "at_300_k_w_per_m_k": 1.6, "at_high_temperature_w_per_m_k": 2.3}, "thermodynamics": {"method": "Our harmonic sums over the same r²SCAN+rVV10 modes of our DFT code, at constant volume.", "known_error": "They weren't checked against measurements. They leave out anharmonicity, expansion, the glass transition and the configurational entropy.", "heat_capacity_j_per_g_k": {"100 K": 0.234, "150 K": 0.461, "200 K": 0.686, "250 K": 0.886, "300 K": 1.05, "400 K": 1.31, "500 K": 1.47, "600 K": 1.58}, "vibrational_entropy_at_300_k_j_per_k_and_mole_of_atoms": 9.89, "zero_point_energy_mev_per_atom": 112.0}, "vibrations": {"method": "Our sums over the same harmonic r²SCAN+rVV10 modes and Allen–Feldman diffusivities of our DFT code, with the cells pooled. A participation ratio is 1 where all atoms share a mode's energy equally.", "known_error": "They weren't checked against measurements. In four cells of various glasses, VASP's wavenumbers agreed within about 5 cm⁻¹ (root mean square). So small a cell describes the lowest band poorly, and overstates a localised mode's participation ratio.", "columns": ["per cent of the modes", "their mean diffusivity in mm²/s", "per cent of the conductivity at 300 K", "their mean participation ratio at Γ", "per cent of the infrared intensity at Γ, by the Born charges of cell 2"], "by_wavenumber_per_cm": {"0 to 100": [1.0, 2.549, 9.5, 0.13, 0.0], "100 to 200": [6.5, 0.853, 19.9, 0.28, 3.1], "200 to 300": [9.8, 0.661, 21.4, 0.37, 3.3], "300 to 400": [11.6, 0.526, 18.0, 0.43, 4.9], "400 to 500": [12.9, 0.393, 13.1, 0.44, 6.8], "500 to 600": [12.4, 0.302, 8.1, 0.42, 4.5], "600 to 700": [11.3, 0.253, 5.1, 0.37, 5.0], "700 to 800": [9.0, 0.213, 2.7, 0.33, 7.4], "800 to 900": [7.3, 0.154, 1.3, 0.24, 6.5], "900 to 1000": [6.8, 0.111, 0.6, 0.19, 8.3], "1000 to 1100": [4.4, 0.068, 0.2, 0.12, 5.8], "1100 to 1200": [3.3, 0.05, 0.1, 0.1, 13.4], "1200 to 1300": [2.3, 0.052, 0.0, 0.08, 9.7], "1300 to 1400": [1.1, 0.088, 0.0, 0.06, 13.9], "1400 to 1500": [0.4, 0.018, 0.0, 0.04, 7.5], "1600 to 1700": [0.1, 0.0, 0.0, 0.02, 0.0]}}, "notes_on_the_results": {"remarks": ["At this density 1 of the 6 melts ended with a large hole, or with no network that runs through the cell in all three directions, and is left out.", "The cells that count have small voids, as 4% of their volume lies over 2.5 Å from any atom."]}, "run_times": ["r²SCAN+rVV10 relaxation, perturbation theory with a field and Allen–Feldman sums in our DFT code, 2 runs (99 to 101 atoms): 546 to 551 s each on 16 vCPUs (AMD EPYC).", "r²SCAN+rVV10 relaxation, perturbation theory and Allen–Feldman sums in our DFT code, 4 runs (99 to 101 atoms): 337 to 397 s each on 16 vCPUs (AMD EPYC)."]}